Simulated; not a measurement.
{"formula": "C8H8N6O3", "space_group": "P-1", "property": "electric field gradients and quadrupole couplings", "method": {"name": "r²SCAN+rVV10", "program": "dft", "known_error": "In our tests on 74 crystals, 83 quadrupole couplings of various elements lay typically 10% from the measured ones, and within 25% four times in five, though small ones can be far off."}, "notes": ["The gradients are for atoms at rest. Vzz is the tensor's principal value of largest size. A coupling is the size of eQVzz/h, for the isotope's tabulated quadrupole moment Q (Stone, IAEA, INDC(NDS)-0833, 2021). A site's number counts its element's sites in the structure's order.", "Our tests had no ²H, and no ¹⁴N in a molecule. Where water or a CH₃, NH₃ or NH₄ group turns, a measured coupling is an average, and can be far smaller.", "The remaining notes are on the crystal's structure and ground state.", "In a crystal of molecules, the gap in r²SCAN+rVV10 was typically 35 to 45% narrower than by G₀W₀ in our tests."], "caution": "Some of these results are doubtful; see the notes after them.", "values": {"sites": {"C1": {"Vzz_1e21_V_per_m2": 2.48, "asymmetry": 0.73}, "C2": {"Vzz_1e21_V_per_m2": 2.94, "asymmetry": 0.4}, "C3": {"Vzz_1e21_V_per_m2": -2.08, "asymmetry": 0.4}, "C4": {"Vzz_1e21_V_per_m2": -3.52, "asymmetry": 0.47}, "C5": {"Vzz_1e21_V_per_m2": -1.08, "asymmetry": 0.6}, "C6": {"Vzz_1e21_V_per_m2": 3.93, "asymmetry": 0.28}, "C7": {"Vzz_1e21_V_per_m2": -3.39, "asymmetry": 0.48}, "C8": {"Vzz_1e21_V_per_m2": -2.85, "asymmetry": 0.03}, "H1": {"Vzz_1e21_V_per_m2": 2.86, "asymmetry": 0.15, "isotope": "2H", "quadrupole_coupling_size_MHz": 0.198, "highest_NQR_line_MHz": 0.156}, "H2": {"Vzz_1e21_V_per_m2": 2.81, "asymmetry": 0.06, "isotope": "2H", "quadrupole_coupling_size_MHz": 0.194, "highest_NQR_line_MHz": 0.149}, "H3": {"Vzz_1e21_V_per_m2": 2.9, "asymmetry": 0.17, "isotope": "2H", "quadrupole_coupling_size_MHz": 0.201, "highest_NQR_line_MHz": 0.159}, "H4": {"Vzz_1e21_V_per_m2": 2.6, "asymmetry": 0.07, "isotope": "2H", "quadrupole_coupling_size_MHz": 0.179, "highest_NQR_line_MHz": 0.138}, "H5": {"Vzz_1e21_V_per_m2": 2.67, "asymmetry": 0.09, "isotope": "2H", "quadrupole_coupling_size_MHz": 0.184, "highest_NQR_line_MHz": 0.142}, "H6": {"Vzz_1e21_V_per_m2": 2.55, "asymmetry": 0.07, "isotope": "2H", "quadrupole_coupling_size_MHz": 0.176, "highest_NQR_line_MHz": 0.135}, "H7": {"Vzz_1e21_V_per_m2": 2.75, "asymmetry": 0.09, "isotope": "2H", "quadrupole_coupling_size_MHz": 0.19, "highest_NQR_line_MHz": 0.147}, "H8": {"Vzz_1e21_V_per_m2": 2.62, "asymmetry": 0.08, "isotope": "2H", "quadrupole_coupling_size_MHz": 0.181, "highest_NQR_line_MHz": 0.139}, "O1": {"Vzz_1e21_V_per_m2": 21.5, "asymmetry": 0.87, "isotope": "17O", "quadrupole_coupling_size_MHz": 13.3, "highest_NQR_line_MHz": 3.6}, "O2": {"Vzz_1e21_V_per_m2": 21.7, "asymmetry": 0.74, "isotope": "17O", "quadrupole_coupling_size_MHz": 13.4, "highest_NQR_line_MHz": 3.71}, "O3": {"Vzz_1e21_V_per_m2": 21.1, "asymmetry": 0.94, "isotope": "17O", "quadrupole_coupling_size_MHz": 13.1, "highest_NQR_line_MHz": 3.5}, "N1": {"Vzz_1e21_V_per_m2": -4.9, "asymmetry": 0.58, "Vzz_axis": "at 89° to the line to its nearest atom, an H", "isotope": "14N", "quadrupole_coupling_size_MHz": 2.42, "highest_NQR_line_MHz": 2.17}, "N2": {"Vzz_1e21_V_per_m2": -5.09, "asymmetry": 0.07, "Vzz_axis": "at 90° to its shortest bond (to C)", "isotope": "14N", "quadrupole_coupling_size_MHz": 2.52, "highest_NQR_line_MHz": 1.93}, "N3": {"Vzz_1e21_V_per_m2": -8.25, "asymmetry": 0.29, "Vzz_axis": "at 59° to its shortest bond (to C)", "isotope": "14N", "quadrupole_coupling_size_MHz": 4.08, "highest_NQR_line_MHz": 3.36}, "N4": {"Vzz_1e21_V_per_m2": 0.23, "asymmetry": 0.61, "Vzz_axis": "at 44° to its shortest bond (to O)", "isotope": "14N", "quadrupole_coupling_size_MHz": 0.113, "highest_NQR_line_MHz": 0.102}, "N5": {"Vzz_1e21_V_per_m2": -5.79, "asymmetry": 0.05, "Vzz_axis": "at 90° to its shortest bond (to C)", "isotope": "14N", "quadrupole_coupling_size_MHz": 2.86, "highest_NQR_line_MHz": 2.18}, "N6": {"Vzz_1e21_V_per_m2": -7.33, "asymmetry": 0.28, "Vzz_axis": "at 50° to its shortest bond (to C)", "isotope": "14N", "quadrupole_coupling_size_MHz": 3.62, "highest_NQR_line_MHz": 2.97}}}, "structure": {"cell": {"a": 5.518, "b": 6.792, "c": 12.614, "alpha": 94.34, "beta": 96.3, "gamma": 100.66}, "sites": [["C", "2i", 0.0061, 0.2958, 0.0942], ["C", "2i", 0.0498, 0.7693, 0.5215], ["C", "2i", 0.118, 0.7826, 0.7109], ["C", "2i", 0.1691, 0.3701, 0.1803], ["C", "2i", 0.2087, 0.8391, 0.6184], ["C", "2i", 0.2474, 0.8297, 0.9053], ["C", "2i", 0.2501, 0.3901, 0.3797], ["C", "2i", 0.4836, 0.967, 0.7511], ["H", "2i", -0.0168, 0.7464, 0.3603], ["H", "2i", 0.0606, 0.3253, 0.0162], ["H", "2i", 0.278, 0.8918, 0.4161], ["H", "2i", 0.2621, 0.9771, 0.95], ["H", "2i", 0.3501, 0.4627, 0.178], ["H", "2i", 0.3904, 0.7551, 0.9423], ["H", "2i", 0.3508, 0.9498, 0.2002], ["H", "2i", 0.4327, 0.4813, 0.3769], ["O", "2i", 0.0158, 0.1846, 0.8264], ["O", "2i", 0.2581, 0.3932, 0.7436], ["O", "2i", 0.378, 0.3369, 0.9064], ["N", "2i", 0.1087, 0.808, 0.426], ["N", "2i", 0.1077, 0.3303, 0.2837], ["N", "2i", 0.1793, 0.3449, 0.4719], ["N", "2i", 0.2172, 0.3046, 0.8262], ["N", "2i", 0.2891, 0.8604, 0.7947], ["N", "2i", 0.4425, 0.957, 0.6455]], "relaxed_in": "r²SCAN+rVV10", "starting_structure": "a measured one from the Crystallography Open Database"}, "ground_state": {"method": "r²SCAN+rVV10", "program": "dft", "energy_above_hull_meV_per_atom": 353, "magnetic_order": "none"}, "notes_on_the_results": {"notes": ["By Löwdin's projections, N3's p orbital along the axis of Vzz holds 1.60 electrons, and the two across it 1.18 each on average; N5's p orbital along the axis of Vzz holds 1.47 electrons, and the two across it 1.19 each on average; N6's p orbital along the axis of Vzz holds 1.55 electrons, and the two across it 1.18 each on average. These counts move charge from anions to cations, so they compare only between sites with like neighbours, and to about 0.03 electron. In our tests such counts followed large changes of a gradient, but not always those of about 10%.", "Where the asymmetry is near 1, Vzz's sign and axis say little."]}, "run_times": {"this_property": ["r²SCAN+rVV10 single point with electric field gradients (50 atoms, 96 k-points): 13 s on 16 vCPUs (AMD EPYC).", "r²SCAN+rVV10 single point (50 atoms, 96 k-points): 19 s on 16 vCPUs (AMD EPYC).", "Together these used 8.5 vCPU-minutes."]}}